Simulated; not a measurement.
{"formula": "RbTlFeCl5", "space_group": "C2/c", "property": "relaxed structure and formation energy", "method": {"name": "r²SCAN+U+rVV10 (U = 2.5 eV on Fe)", "program": "our DFT code", "known_error": "On oxides and halides with a U in our tests, it missed measured formation enthalpies by 0.03 eV per atom and volumes by 2% on average. Its competing phases and elements may have used any of our builds. Put on one zero, their energies agreed within 0.13 meV per atom in nine of ten, but about one magnetic run in fifty ended in another state."}, "notes": ["A learned potential took the relaxation's first steps, and DFT finished it. No distortion of lower symmetry was looked for, except any that an order of spins or orbitals brings, so the crystal may be unstable against one.", "The values with spin–orbit coupling rest on a further run, with no atom moved and the spins started along c. All the others leave it out. In our tests on six compounds, our DFT code and VASP differed by 0.01 eV per atom on average in the coupling's effect on the formation energy.", "The hull is built from a list of measured and predicted phases of these elements, in the same method. Most of those were relaxed by a learned potential and then loosely by DFT, which in a few left the potential's cell as it was.", "The energies of the metals with a U, and of O₂, F₂ and Cl₂, each have a shift that is fitted to measured formation enthalpies.", "A label such as Cl1 counts that element's sites, in the structure's order.", "The formation energy is relative to bcc Rb, hcp Tl, Fe's fitted energy and Cl₂'s fitted energy.", "Our list of phases has no other structure of this formula, so none was compared.", "In our tests on five chlorides and bromides, the gap in r²SCAN with a U was up to 1.5 eV too narrow.", "r²SCAN+U+rVV10 can choose the wrong magnetic order, or give one to a crystal that really has none."], "caution": "Some of these results are doubtful; see the notes after them.", "values": {"formation_energy_eV_per_atom": -1.36, "energy_above_hull_meV_per_atom": 74, "band_gap_eV": 2.06, "gap_is_direct": false, "least_direct_gap_eV": 2.07, "density_g_per_cm3": 3.56, "volume_Å3_per_atom": 30.5, "magnetic_order": "antiferromagnetic", "kind_of_order_is_decided_in_this_method": true, "net_moment_μB_per_formula_unit": 0.0, "formation_energy_with_spin_orbit_eV_per_atom": -1.337, "band_gap_with_spin_orbit_eV": 2.07, "dimensions_of_bonding": 2, "is_polar": false, "nearest_neighbours_Å": {"Fe–Cl": 2.19, "Tl–Cl": 2.79, "Rb–Cl": 3.16}, "neighbours": {"Rb": "6 Cl (2 at 3.16, 2 at 3.21 and 2 at 3.37 Å)", "Tl": "1 Cl at 2.79 Å [2 more Cl at 3.42 Å]", "Fe": "4 Cl (2 at 2.19 and 2 at 2.23 Å) [FeCl₄ tetrahedron, angles 101 to 114°]", "Cl1": "1 Tl at 2.79 Å and 2 Rb at 3.16 Å", "Cl2": "1 Fe at 2.23 Å and 2 Rb at 3.21 and 3.37 Å", "Cl3": "1 Fe at 2.19 Å"}, "lowest_mixture_of_other_formulas": [{"formula": "Rb3Fe2Cl9", "space_group": "P-3m1", "share_of_atoms": 0.583, "formation_energy_eV_per_atom": -1.632, "structure_is_from": "our own calculations"}, {"formula": "Tl2Cl3", "space_group": "Pnma", "share_of_atoms": 0.208, "formation_energy_eV_per_atom": -1.08, "structure_is_from": "the Materials Project"}, {"formula": "TlFeCl3", "space_group": "Pnma", "share_of_atoms": 0.208, "formation_energy_eV_per_atom": -1.23, "structure_is_by_analogy": true}], "energy_above_that_mixture_meV_per_atom": 74}, "structure": {"cell": {"a": 10.399, "b": 14.62, "c": 9.249, "beta": 136.04}, "sites": [["Rb", "4a", 0, 0, 0], ["Tl", "4e", 0, 0.3377, 0.25], ["Fe", "4e", 0, 0.6493, 0.25], ["Cl", "4e", 0, 0.1472, 0.25], ["Cl", "8f", 0.1943, 0.4473, 1.0153], ["Cl", "8f", 0.1427, 0.2695, 0.7008]], "relaxed_in": "r²SCAN+U+rVV10 (U = 2.5 eV on Fe)", "before_relaxation": {"source": "a calculated one from the Alexandria database", "space_group": "C2/c", "cell": {"a": 9.722, "b": 12.965, "c": 10.72, "beta": 110.23}, "sites": [["Rb", "4a", 0, 0, 0], ["Tl", "4e", 0, 0.3343, 0.25], ["Fe", "4e", 0, 0.6838, 0.25], ["Cl", "4e", 0, 0.1245, 0.25], ["Cl", "8f", 0.1324, 0.4157, 0.9151], ["Cl", "8f", 0.1406, 0.2148, 0.6775]]}}, "notes_on_the_results": {"notes": ["The lowest orders that were compared lie within 1 meV per magnetic atom of each other, so in this method the crystal would order only below about 10 K, if at all, unless other pairs of spins couple more strongly.", "The crystal's relaxation moved far from the starting structure.", "The strongest bonds, judged by their lengths, form layers, and the shortest contact between those is Tl–Cl at 3.42 Å.", "Occupations of the d shells' natural orbitals, out of 1 for each spin, with U = 2.5 eV on Fe: Fe, majority 1.00 × 5 and minority 0.25, 0.24, 0.23, 0.13 × 2.", "The band gap is indirect, from a point near k = (0.44, 0, 0.13) to the zone-boundary point k = (0, 0, 0.5). At their nearest, the two edges' k-points lie 0.28 Å⁻¹ apart. The least direct gap lies at a point near k = (0.33, 0, 0.21). Here k is in the reciprocal axes of the conventional cell."]}, "run_times": {"relaxation_and_ground_state": ["The learned potential PET-OMat, first guess at the structure, which DFT may not use (16 atoms): 7 s on 4 vCPUs (AMD EPYC).", "Our DFT code, r²SCAN+U+rVV10 single point, 16 runs (spin-polarised): from 5 s (16 atoms, 3×3×3 k-mesh) to 40 s (32 atoms, 24 k-points, light settings) on 16 vCPUs, summing to 4.9 min.", "Our DFT code, r²SCAN+U+rVV10 single point, 4 runs (16 atoms, 16 k-points, light settings): from 16 s to 28 s (spin-polarised) on 4 vCPUs (Intel Xeon), summing to 91 s.", "Our DFT code, r²SCAN+U+rVV10 relaxation, 4 runs (16 atoms, spin-polarised): from 12 s to 51 s (both of those: 90 k-points, 2 steps) on 16 vCPUs, summing to 2.1 min.", "Our DFT code, r²SCAN+U+rVV10 single point with band energies, 3 runs (16 atoms, spin-polarised): from 25 s (16 k-points, bands at 14 k-points) to 86 s (90 k-points, bands at 68 k-points) on 16 vCPUs (Intel Xeon), summing to 2.8 min.", "Our DFT code, r²SCAN+U+rVV10+SOC single point with band energies (16 atoms, 16 k-points, bands at 14 k-points): 16 s on 16 vCPUs (AMD EPYC).", "Together these used 2.8 vCPU-hours."]}}